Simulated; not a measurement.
{"formula": "Rb2LiUSe4", "space_group": "P2/m", "property": "relaxed structure and formation energy", "method": {"name": "r²SCAN+rVV10", "program": "dft", "known_error": "On compounds of Pa to Cm in our tests, with or without rVV10, it missed over 50 measured formation enthalpies by 0.07 to 0.08 eV per atom and 147 volumes by 2.2% on average. Its competing phases and elements may have used any of our builds. Put on one zero, their energies agreed within 0.13 meV per atom in nine of ten, but about one magnetic run in fifty ended in another state."}, "notes": ["A learned potential took the relaxation's first steps, and DFT finished it. No distortion of lower symmetry was looked for, except any that an order of spins or orbitals brings, so the crystal may be unstable against one.", "The values with spin–orbit coupling rest on a further run, with no atom moved and the spins started along c. All the others leave it out. With Pa to Cm we haven't tested the coupling's effect on the formation energy against measurement, and it can differ much between functionals and between programs.", "The hull is built from a list of measured and predicted phases of these elements, in the same method. Most of those were relaxed by a learned potential and then loosely by DFT, which in a few left the potential's cell as it was.", "In our tests the cohesive energies of Th to Cm missed by up to 1 eV per atom.", "A label such as Rb1 counts that element's sites, in the structure's order.", "The formation energy is relative to bcc Rb, bcc Li, α-U and trigonal Se.", "Our list of phases has no other structure of this formula, so none was compared.", "A partly filled 5f shell has several states in r²SCAN, and a calculation can end in one that is up to 0.1 eV per atom above the lowest, with another gap and another ranking of the magnetic orders.", "The moments on uranium are the spins alone, without the orbital moment, which opposes the spin and is usually as large or larger. The real moments on uranium, and their order, may be quite different, or they may vanish.", "Uranium has no stable isotope, so this crystal is radioactive.", "Its gap is called direct or indirect in the zone of the magnetic cell, which is twice as large as the crystal's primitive cell and folds its bands. r²SCAN puts the filled 5f levels of uranium too high and the empty ones too low, so the real gap may be much wider than r²SCAN's.", "With spin–orbit coupling a gap in r²SCAN+rVV10 is usually too narrow, so it needn't be nearer the real one than the gap without.", "r²SCAN+rVV10 can choose the wrong magnetic order, or give one to a crystal that really has none."], "structure": {"cell": {"a": 7.013, "b": 4.273, "c": 8.157, "beta": 107.14}, "sites": [["Rb", "1a", 0, 0, 0], ["Rb", "1e", 0.5, 0.5, 0], ["Li", "1f", 0, 0.5, 0.5], ["U", "1g", 0.5, 0, 0.5], ["Se", "2m", 0.2504, 0, 0.6913], ["Se", "2n", 0.2746, 0.5, 0.3099]], "relaxed_in": "r²SCAN+rVV10", "before_relaxation": {"source": "a calculated one from the Alexandria database", "space_group": "P2/m", "cell": {"a": 7.179, "b": 4.295, "c": 8.236, "beta": 107.09}, "sites": [["Rb", "1a", 0, 0, 0], ["Rb", "1e", 0.5, 0.5, 0], ["Li", "1f", 0, 0.5, 0.5], ["U", "1g", 0.5, 0, 0.5], ["Se", "2m", 0.2509, 0, 0.6876], ["Se", "2n", 0.2793, 0.5, 0.3109]]}}, "values": {"formation_energy_eV_per_atom": -1.43, "energy_above_hull_meV_per_atom": 44, "cohesive_energy_eV_per_atom": 3.94, "band_gap_eV": 0.97, "gap_is_direct": false, "least_direct_gap_eV": 1.05, "density_g_per_cm3": 5.2, "volume_Å3_per_atom": 29.2, "magnetic_order": "antiferromagnetic", "kind_of_order_is_decided_in_this_method": true, "net_moment_μB_per_formula_unit": 0.0, "formation_energy_with_spin_orbit_eV_per_atom": -1.443, "band_gap_with_spin_orbit_eV": 0.81, "dimensions_of_bonding": 3, "is_polar": false, "nearest_neighbours_Å": {"U–Se": 2.67, "Li–Se": 2.81, "Rb–Se": 3.35}, "neighbours": {"Rb1": "6 Se (4 at 3.43 and 2 at 3.47 Å) [RbSe₆ octahedron, angles 76 to 104°]", "Rb2": "6 Se (2 at 3.35 and 4 at 3.37 Å)", "Li": "6 Se (2 at 2.81 and 4 at 2.91 Å) [LiSe₆ octahedron, angles 84 to 96°]", "U": "6 Se (2 at 2.67 and 4 at 2.83 Å) [USe₆ octahedron, angles 82 to 98°]", "Se1": "1 U at 2.67 Å, 2 Li at 2.91 Å and 3 Rb (2 at 3.37 and 1 at 3.47 Å)", "Se2": "1 Li at 2.81 Å, 2 U at 2.83 Å and 3 Rb (1 at 3.35 and 2 at 3.43 Å)"}, "lowest_mixture_of_other_formulas": [{"formula": "Rb2Li2USe4", "space_group": "C2/m", "share_of_atoms": 0.562, "formation_energy_eV_per_atom": -1.552, "structure_is_from": "Alexandria"}, {"formula": "Rb3USe4", "space_group": "P2/c", "share_of_atoms": 0.227, "formation_energy_eV_per_atom": -1.481, "structure_is_from": "Alexandria"}, {"formula": "RbU2Se6", "space_group": "Immm", "share_of_atoms": 0.153, "formation_energy_eV_per_atom": -1.368, "structure_is_by_analogy": true}, {"formula": "Rb2Se3", "space_group": "Cmc2_1", "share_of_atoms": 0.057, "formation_energy_eV_per_atom": -0.967, "structure_is_from": "the Materials Project"}], "energy_above_that_mixture_meV_per_atom": 44}, "notes_on_the_results": {"notes": ["Through its 6 Se, Li shares edges with 2 Li and 4 U. Through its 6 Se, U shares edges with 4 Li and 2 U. That count leaves out Rb."]}, "run_times": {"relaxation_and_ground_state": ["The learned potential PET-OMat, first guess at the structure, which DFT may not use (8 atoms): 12 s on 4 vCPUs (AMD EPYC).", "r²SCAN+rVV10 single point, 4 runs (8 atoms, spin-polarised): from 47 s (96 k-points, light settings) to 62 s (36 k-points) on 4 vCPUs (Intel Xeon), summing to 3.5 min.", "r²SCAN+rVV10 relaxation (8 atoms, 80 k-points, spin-polarised, 7 steps): 1.9 min on 16 vCPUs (Intel Xeon).", "r²SCAN+rVV10 single point, 11 runs (spin-polarised): from 5 s (16 atoms, 40 k-points, light settings) to 21 s (16 atoms, 84 k-points) on 16 vCPUs, summing to 2.4 min.", "r²SCAN+rVV10 single point, 2 runs (8 atoms, 80 k-points, light settings): 15 s and 24 s (spin-polarised) on 4 vCPUs (Intel Xeon).", "r²SCAN+rVV10 single point with band energies, 3 runs (16 atoms, spin-polarised): from 18 s (30 k-points, bands at 11 k-points) to 65 s (84 k-points, bands at 110 k-points) on 16 vCPUs (Intel Xeon), summing to 2.4 min.", "r²SCAN+rVV10+SOC single point with band energies, 2 runs (16 atoms, 30 k-points): 55 s (bands at 11 k-points) and 96 s (with a search for the band edges over many further k-points) on 16 vCPUs (Intel Xeon).", "Together these used 2.7 vCPU-hours."]}}